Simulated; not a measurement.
{"material": "amorphous SiO₂/largely crystalline HfO₂ with an oxide layer of 75% Ta and 25% Be", "family": "dipole layers between amorphous silica and largely crystalline hafnia", "design": {"dopant": "Ta", "codopant": "Be", "share": 25}, "added_cations_1e14_per_cm2": {"Be": 1.81, "Ta": 5.44}, "method": "Learned potentials made this structure. NEP89 quenched the two films, and PET-MAD relaxed them, and then, with every mass set to 25 u, melted the middle of the stack at 5000 K, held it at 3200 K for 4.5 ps, cooled it to 1400 K in 9 ps and then to 100 K, and relaxed it. r²SCAN at 500 eV (PAW, Γ point, dipole correction) then relaxed it for up to 12 steps, towards 0.12 eV/Å. Atoms tagged 0 stayed where the potentials put them, and those tagged 2 moved as one body. The undoped stacks' and crystalline oxides' values were calculated beforehand in the DFT code, with the same PAW files. A threshold shift is the vacuum step of a blank, which is the same stack with a layer of HfO₂, less this stack's.", "check_against_measurements": "This method missed its check: for six elements, differences between mean shifts were 0.32 V off, where 0.25 was allowed and predicting no change gives 0.44. That supports a large change's direction, and not its size. The other quantities are unchecked. No measured shift was compared for Be.", "limits": "There is no silicon channel, gate metal or fixed charge, and the layer was put at the interface by hand. The potentials have no explicit long-range electrostatics. PET-MAD's energies favour large dipoles more than r²SCAN's do, so it probably exaggerates differences between layers. The slab's free faces can set its gap. The melt's height is fixed by an assumed volume for each oxide, which the added thickness mostly repeats.", "note": "This is one small glass. Its step scatters from glass to glass by 0.6 to 1.2 V, depending on the layer, so only the mean of many is a prediction. A state's shares are as the DFT code divides it among the atoms, and another division would give other shares.", "zero_of_the_shifts": "The blank only adds HfO₂ to HfO₂, which should shift nothing, yet its vacuum step lies 0.26 ± 0.05 V from that of the stack with no layer, for an unknown cause. So the zero of these shifts is unsure by about that much, and those from the blank were mostly more negative than the measured ones. This layer's mean shift is negative from the blank and positive from the stack with no layer, so the calculation doesn't show which way it moves a threshold.", "threshold_shift_of_all_cells_V": {"mean": -0.051, "standard_error": 0.069, "cells": 128, "mean_from_the_stack_with_no_layer": 0.214}, "r2SCAN": {"vacuum_step_hafnia_less_silica_eV": -1.847, "slab_gap_eV": 3.661, "highest_filled_state_shares": {"Si": 0.04, "O": 0.94, "Hf": 0.0, "Be": 0.02, "Ta": 0.0}, "lowest_empty_state_shares": {"Si": 0.0, "O": 0.32, "Hf": 0.08, "Be": 0.0, "Ta": 0.6}, "threshold_shift_V": -0.019, "largest_force_left_eV_per_angstrom": 0.112, "dopants": {"Be": {"effective_coordination_number": 3.51, "oxygen_bond_angstrom": 1.63, "share_of_its_oxygens_on_Si": 0.57, "share_of_its_oxygens_on_Hf": 0.0}, "Ta": {"effective_coordination_number": 4.78, "oxygen_bond_angstrom": 1.931, "share_of_its_oxygens_on_Si": 0.16, "share_of_its_oxygens_on_Hf": 0.56}}, "Si_O_Si_bridges": 44, "oxygens_on_one_Si": 8, "O_O_bonds": 0}, "structure_from_the_learned_potentials": {"cell_angstrom": [10.5, 10.5, 29.0], "elements": "Si O O O O Si O Si O O O O O O O O Si O O O O Si Si O Si Si Si Si O O O O O O O O O Si O O O Si Si O O O Si O Si Si Si Si O O Si O O O O O O O Si Si O O Si Si O Si O O O O O O O Hf O O O O O O Hf Hf Hf Hf Hf Hf Hf O O Hf Hf Hf Hf Hf Hf Hf Hf Hf Hf O O O O O Hf O O O Hf O O Hf O O O O O O O O O O O O O Hf O O Hf O O O O O Hf O O O O O Be Ta O O Ta O Be O O O O O O O Ta O O O O Ta O O Ta Ta O", "tags": "0000011001100101111111111000100010000001101111100111010010010100111111102211121211121211122221211111122122122111212211122212221222112222111221121111111111111111111111111", "positions_angstrom": [[9.438, 1.567, 7.224], [3.667, 6.087, 7.383], [10.252, 8.343, 5.603], [7.912, 2.169, 7.377], [0.241, 3.894, 8.505], [1.298, 7.184, 11.166], [7.092, 0.444, 10.77], [0.986, 3.529, 7.132], [6.335, 0.138, 7.138], [7.05, 5.607, 11.16], [4.505, 10.14, 10.461], [3.45, 8.221, 8.906], [4.907, 9.695, 5.246], [0.817, 1.824, 10.979], [9.073, 8.654, 8.103], [0.998, 4.01, 12.531], [0.192, 5.254, 13.256], [7.39, 3.262, 12.096], [1.214, 5.809, 10.197], [9.34, 0.304, 15.387], [2.735, 8.112, 11.445], [6.494, 6.91, 10.426], [8.286, 10.416, 11.739], [0.862, 6.621, 12.636], [10.365, 5.073, 9.536], [6.342, 1.71, 7.493], [2.511, 9.424, 8.316], [1.383, 8.343, 5.807], [7.781, 9.098, 12.455], [2.467, 2.821, 7.254], [5.47, 8.047, 7.187], [5.261, 2.635, 6.677], [9.071, 5.201, 12.907], [9.355, 0.16, 6.443], [1.267, 4.969, 6.457], [10.402, 2.577, 6.368], [9.43, 6.233, 8.843], [3.481, 10.419, 5.658], [10.253, 1.352, 8.618], [1.624, 10.241, 9.439], [5.52, 6.467, 9.208], [2.72, 5.62, 6.137], [5.909, 2.769, 12.59], [9.343, 4.322, 10.563], [5.71, 1.68, 8.983], [5.488, 7.786, 11.368], [1.193, 2.408, 12.432], [7.583, 8.795, 5.858], [6.082, 9.27, 6.323], [5.596, 0.899, 10.389], [4.258, 8.91, 11.551], [9.262, 7.737, 9.409], [2.229, 6.995, 5.373], [9.626, 10.385, 10.758], [9.071, 9.065, 6.514], [2.196, 9.582, 5.088], [0.369, 1.843, 13.755], [1.453, 8.596, 7.413], [3.56, 4.339, 5.47], [7.772, 7.82, 10.052], [3.37, 10.364, 7.298], [0.047, 8.0, 10.429], [4.518, 7.212, 8.196], [3.714, 2.834, 6.157], [8.609, 1.016, 12.912], [0.115, 5.157, 14.857], [9.344, 1.497, 14.246], [8.194, 4.595, 11.679], [2.622, 1.765, 12.857], [0.328, 0.648, 9.956], [5.109, 2.053, 11.397], [3.457, 1.497, 5.227], [0.24, 9.826, 21.886], [3.745, 2.052, 22.094], [6.635, 10.007, 15.073], [3.758, 0.922, 18.204], [5.592, 0.668, 19.816], [7.244, 0.58, 23.474], [5.34, 3.788, 20.098], [7.239, 9.826, 21.887], [8.724, 4.129, 17.755], [1.332, 10.091, 14.654], [1.943, 3.36, 20.244], [5.491, 6.987, 23.905], [7.46, 4.541, 19.74], [3.743, 0.578, 23.473], [9.071, 2.132, 18.466], [7.313, 10.038, 19.776], [1.985, 7.438, 18.545], [1.992, 8.417, 22.37], [8.992, 3.17, 22.39], [8.99, 4.544, 23.859], [1.993, 1.73, 23.91], [9.024, 7.168, 18.247], [5.492, 8.417, 22.37], [0.111, 9.945, 19.841], [8.916, 4.595, 15.811], [5.283, 2.291, 18.489], [5.393, 7.536, 18.405], [3.468, 4.699, 19.824], [3.769, 10.059, 19.766], [7.241, 5.836, 23.484], [3.741, 5.837, 23.484], [5.559, 8.647, 20.192], [8.991, 6.986, 23.905], [5.49, 9.791, 23.837], [8.853, 8.669, 20.256], [1.99, 4.544, 23.859], [5.493, 3.168, 22.391], [3.285, 2.902, 15.222], [9.061, 5.911, 19.876], [2.021, 8.706, 20.241], [0.241, 5.836, 23.483], [0.297, 6.062, 17.963], [3.74, 4.576, 21.905], [0.243, 0.58, 23.473], [1.884, 0.712, 19.806], [8.118, 6.487, 16.383], [10.492, 0.475, 18.0], [0.241, 4.578, 21.903], [5.491, 4.545, 23.858], [7.242, 4.578, 21.904], [3.695, 8.716, 18.352], [0.242, 2.055, 22.094], [8.995, 9.789, 23.838], [1.99, 6.986, 23.903], [1.745, 1.16, 16.551], [3.742, 7.3, 22.088], [0.241, 7.3, 22.086], [8.992, 8.415, 22.37], [6.472, 7.267, 13.805], [9.208, 3.364, 20.244], [1.994, 3.169, 22.39], [8.993, 1.729, 23.912], [7.241, 7.299, 22.087], [7.244, 2.054, 22.095], [8.962, 0.73, 20.013], [5.868, 1.79, 13.904], [0.228, 4.736, 19.602], [5.495, 1.729, 23.912], [1.993, 9.791, 23.838], [1.83, 5.939, 20.022], [7.187, 2.676, 19.013], [3.737, 9.825, 21.885], [6.407, 8.51, 12.842], [2.033, 1.946, 18.344], [3.856, 6.209, 18.552], [4.07, 0.242, 14.962], [6.364, 6.423, 15.38], [7.364, 8.749, 18.091], [5.432, 0.161, 14.168], [5.63, 7.758, 16.481], [9.446, 8.674, 16.452], [1.738, 8.452, 16.726], [3.416, 3.356, 18.25], [4.994, 9.486, 12.923], [7.021, 4.573, 15.08], [5.718, 2.69, 16.638], [2.58, 1.152, 14.693], [6.751, 6.11, 18.772], [0.471, 3.086, 18.222], [7.697, 0.702, 17.645], [0.13, 8.401, 18.638], [7.856, 9.835, 16.375], [8.862, 2.735, 15.116], [4.716, 5.378, 15.62], [5.033, 3.596, 15.107], [0.597, 9.809, 16.342], [5.102, 4.03, 13.201]]}, "structure_after_r2SCAN": {"cell_angstrom": [10.5, 10.5, 29.0], "elements": "Si O O O O Si O Si O O O O O O O O Si O O O O Si Si O Si Si Si Si O O O O O O O O O Si O O O Si Si O O O Si O Si Si Si Si O O Si O O O O O O O Si Si O O Si Si O Si O O O O O O O Hf O O O O O O Hf Hf Hf Hf Hf Hf Hf O O Hf Hf Hf Hf Hf Hf Hf Hf Hf Hf O O O O O Hf O O O Hf O O Hf O O O O O O O O O O O O O Hf O O Hf O O O O O Hf O O O O O Be Ta O O Ta O Be O O O O O O O Ta O O O O Ta O O Ta Ta O", "tags": "0000011001100101111111111000100010000001101111100111010010010100111111102211121211121211122221211111122122122111212211122212221222112222111221121111111111111111111111111", "positions_angstrom": [[9.438, 1.567, 7.224], [3.667, 6.087, 7.383], [10.252, 8.343, 5.603], [7.912, 2.169, 7.377], [0.241, 3.894, 8.505], [1.257, 7.166, 11.179], [7.04, 0.414, 10.739], [0.986, 3.529, 7.132], [6.335, 0.138, 7.138], [7.026, 5.623, 11.177], [4.459, 10.121, 10.429], [3.45, 8.221, 8.906], [4.907, 9.695, 5.246], [0.764, 1.818, 10.977], [9.073, 8.654, 8.103], [0.956, 4.0, 12.549], [0.139, 5.235, 13.274], [7.304, 3.256, 12.055], [1.186, 5.796, 10.213], [9.196, 0.26, 15.318], [2.696, 8.086, 11.442], [6.478, 6.915, 10.423], [8.236, 10.415, 11.718], [0.791, 6.606, 12.646], [10.346, 5.066, 9.537], [6.342, 1.71, 7.493], [2.511, 9.424, 8.316], [1.383, 8.343, 5.807], [7.74, 9.104, 12.456], [2.467, 2.821, 7.254], [5.47, 8.047, 7.187], [5.261, 2.635, 6.677], [9.016, 5.132, 12.928], [9.355, 0.16, 6.443], [1.267, 4.969, 6.457], [10.402, 2.577, 6.368], [9.43, 6.233, 8.843], [3.481, 10.419, 5.658], [10.253, 1.352, 8.618], [1.607, 10.229, 9.444], [5.515, 6.463, 9.206], [2.72, 5.62, 6.137], [5.825, 2.754, 12.552], [9.305, 4.322, 10.556], [5.688, 1.678, 8.972], [5.458, 7.795, 11.348], [1.122, 2.398, 12.43], [7.583, 8.795, 5.858], [6.082, 9.27, 6.323], [5.547, 0.876, 10.36], [4.213, 8.896, 11.525], [9.249, 7.733, 9.405], [2.229, 6.995, 5.373], [9.586, 10.38, 10.752], [9.071, 9.065, 6.514], [2.196, 9.582, 5.088], [0.268, 1.837, 13.738], [1.453, 8.596, 7.413], [3.56, 4.339, 5.47], [7.756, 7.82, 10.043], [3.37, 10.364, 7.298], [0.017, 7.996, 10.444], [4.518, 7.212, 8.196], [3.714, 2.834, 6.157], [8.511, 1.049, 12.873], [0.045, 5.144, 14.877], [9.238, 1.496, 14.221], [8.145, 4.576, 11.667], [2.539, 1.73, 12.859], [0.303, 0.633, 9.952], [5.038, 2.014, 11.371], [3.457, 1.497, 5.227], [0.032, 9.832, 21.846], [3.536, 2.058, 22.054], [6.492, 9.987, 15.035], [3.573, 0.906, 18.18], [5.405, 0.659, 19.77], [7.035, 0.586, 23.435], [5.144, 3.787, 20.058], [7.031, 9.832, 21.848], [8.528, 4.12, 17.731], [1.22, 10.071, 14.615], [1.748, 3.337, 20.202], [5.283, 6.993, 23.866], [7.261, 4.534, 19.694], [3.534, 0.584, 23.434], [8.86, 2.116, 18.412], [7.12, 10.035, 19.746], [1.793, 7.411, 18.516], [1.783, 8.423, 22.331], [8.784, 3.176, 22.35], [8.782, 4.55, 23.82], [1.785, 1.736, 23.87], [8.823, 7.136, 18.217], [5.284, 8.423, 22.33], [-0.091, 9.919, 19.795], [8.809, 4.601, 15.792], [5.095, 2.278, 18.446], [5.212, 7.532, 18.352], [3.27, 4.682, 19.785], [3.583, 10.031, 19.72], [7.033, 5.842, 23.445], [3.533, 5.843, 23.444], [5.354, 8.637, 20.149], [8.783, 6.992, 23.866], [5.282, 9.797, 23.797], [8.633, 8.673, 20.23], [1.781, 4.55, 23.819], [5.284, 3.175, 22.351], [3.15, 2.894, 15.202], [8.869, 5.893, 19.846], [1.854, 8.697, 20.201], [0.033, 5.842, 23.444], [0.077, 6.003, 17.898], [3.531, 4.583, 21.865], [0.034, 0.586, 23.434], [1.675, 0.688, 19.756], [7.975, 6.465, 16.331], [10.28, 0.391, 17.944], [0.032, 4.584, 21.864], [5.283, 4.551, 23.819], [7.034, 4.585, 21.864], [3.511, 8.704, 18.294], [0.034, 2.061, 22.055], [8.786, 9.795, 23.798], [1.782, 6.992, 23.864], [1.572, 1.145, 16.526], [3.534, 7.306, 22.049], [0.032, 7.306, 22.047], [8.784, 8.422, 22.331], [6.393, 7.27, 13.771], [9.0, 3.353, 20.206], [1.785, 3.175, 22.35], [8.784, 1.735, 23.872], [7.033, 7.306, 22.048], [7.035, 2.06, 22.056], [8.764, 0.725, 19.964], [5.774, 1.784, 13.876], [0.015, 4.706, 19.545], [5.286, 1.735, 23.873], [1.784, 9.798, 23.799], [1.621, 5.907, 19.961], [6.988, 2.667, 18.978], [3.529, 9.831, 21.846], [6.357, 8.531, 12.832], [1.856, 1.935, 18.32], [3.695, 6.197, 18.547], [3.965, 0.227, 14.952], [6.221, 6.394, 15.319], [7.171, 8.749, 18.052], [5.313, 0.154, 14.126], [5.492, 7.722, 16.428], [9.292, 8.656, 16.462], [1.525, 8.435, 16.73], [3.225, 3.346, 18.209], [4.933, 9.492, 12.896], [6.908, 4.547, 15.05], [5.545, 2.663, 16.605], [2.468, 1.126, 14.688], [6.585, 6.116, 18.715], [0.263, 3.031, 18.184], [7.515, 0.704, 17.575], [-0.064, 8.301, 18.703], [7.699, 9.814, 16.343], [8.789, 2.717, 15.141], [4.57, 5.352, 15.533], [4.903, 3.566, 15.049], [0.425, 9.809, 16.28], [4.986, 4.003, 13.145]]}, "run_times": ["melt and quench of 2 cells with the learned potential PET-MAD, 64 runs (169 atoms): 2,091 to 5,476 s each on 4 vCPUs (AMD EPYC, Intel Xeon).", "r²SCAN relaxation, 128 runs (169 atoms): 141 to 1,250 s each on 16 vCPUs (AMD EPYC, Intel Xeon).", "HSE06 single point, 4 runs (169 atoms): 439 to 1,078 s each on 16 vCPUs (AMD EPYC, Intel Xeon)."]}